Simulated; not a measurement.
{"formula": "KNaReH9", "space_group": "Pnma", "property": "phonon spectrum", "method": {"name": "harmonic phonons by finite displacements in r²SCAN", "program": "The DFT code for the forces and phonopy 4.13 for the interpolation, with our own scripts for the force constants and sums", "known_error": "In our tests of r²SCAN on insulators without moments, the highest optical frequency at Γ, without any longitudinal shift, was typically 1.3% from the measured one (91 crystals) and the entropy at 298 K 1.2% (62), with nine in ten within about 6 and 4%, but one soft polar mode was 30% too low."}, "notes": ["The force constants are from frozen waves at 8 distinct wavevectors, on a superlattice that is at least 10 Å across.", "The LO–TO splitting is from Born charges and ε∞ found by perturbation theory with r²SCAN.", "The sums over the modes are given whether or not the crystal survives to each temperature, and leave out anharmonicity and thermal expansion.", "An instability between the calculated wavevectors could be missed, as could a weak one to a uniform strain.", "The Debye temperature is that of a Debye spectrum with the same mean frequency, and can lie far from the usual one, which rests on the sound waves.", "The dispersion's lines are in the reciprocal axes of the conventional cell, and run from Γ up to the wave that doubles the primitive cell. A point with * is interpolated, which is least sure for the lowest branches, and can make a real mode imaginary. At ζ = 0 the longitudinal modes have their shift for that direction. Only the lowest and the highest modes are listed, and … stands for the rest.", "Wavevectors q are in the reciprocal axes of the conventional cell.", "The values leave out spin–orbit coupling.", "The remaining notes are on the crystal's structure and ground state.", "The gap in r²SCAN is typically 20 to 30% too narrow, by our tests.", "With spin–orbit coupling a gap in r²SCAN is usually too narrow, so it needn't be nearer the real one than the gap without."], "structure": {"cell": {"a": 9.122, "b": 5.386, "c": 10.078}, "sites": [["K", "4c", 0.0313, 0.25, 0.1734], ["Na", "4c", 0.1337, 0.25, 0.5748], ["Re", "4c", 0.2698, 0.25, 0.8826], ["H", "4c", 0.088, 0.25, 0.8667], ["H", "4c", 0.3383, 0.25, 0.0372], ["H", "4c", 0.3752, 0.25, 0.7484], ["H", "8d", 0.0973, 0.5299, 0.394], ["H", "8d", 0.1909, 0.0212, 0.9737], ["H", "8d", 0.2172, 0.0283, 0.7732]], "relaxed_in": "r²SCAN", "starting_structure": "a calculated one from the Materials Project"}, "values": {"has_imaginary_modes": false, "highest_frequency_cm-1": 2095, "optical_frequencies_at_gamma_cm-1": [48, 57, 57, 58, 62, 63, 77, 81, 86, 93, 99, 100, 103, 104, 105, 105, 105, 106, 111, 113, 120, 126, 127, 131, 131, 132, 139, 141, 142, 142, 155, 166, 171, 254, 255, 265, 266, 303, 304, 304, 311, 350, 350, 351, 352, 376, 377, 377, 383, 499, 503, 509, 513, 765, 766, 768, 774, 778, 784, 785, 790, 801, 803, 803, 814, 829, 833, 833, 835, 849, 849, 850, 851, 882, 883, 883, 883, 959, 960, 960, 962, 971, 974, 976, 976, 1026, 1029, 1029, 1030, 1033, 1035, 1035, 1036, 1050, 1051, 1052, 1052, 1059, 1060, 1060, 1060, 1066, 1067, 1068, 1070, 1877, 1880, 1884, 1895, 1898, 1903, 1906, 1911, 1923, 1923, 1936, 1946, 1947, 1951, 1957, 1958, 1961, 1962, 1962, 1963, 1973, 1974, 1980, 1984, 2019, 2023, 2027, 2031, 2055, 2056, 2071, 2071, 2091, 2092, 2095, 2095], "frequencies_at_zone_boundary_cm-1": {"q = (0, 0, 1/2)": [32, 32, 34, 34, 52, 52, 61, 61, 67, 67, 85, 85, 98, 98, 101, 101, 102, 102, 106, 106, 109, 109, 124, 124, 128, 128, 129, 129, 135, 135, 137, 137, 160, 160, 182, 182, 255, 255, 266, 266, 302, 302, 308, 308, 350, 350, 352, 352, 376, 376, 382, 382, 501, 501, 510, 510, 765, 765, 772, 772, 786, 786, 794, 794, 800, 800, 812, 812, 831, 831, 834, 834, 849, 849, 850, 850, 882, 882, 883, 883, 959, 959, 961, 961, 972, 972, 976, 976, 1027, 1027, 1030, 1030, 1034, 1034, 1036, 1036, 1051, 1051, 1052, 1052, 1060, 1060, 1060, 1060, 1066, 1066, 1069, 1069, 1878, 1878, 1890, 1890, 1900, 1900, 1916, 1916, 1931, 1931, 1942, 1942, 1948, 1948, 1959, 1959, 1961, 1961, 1962, 1962, 1973, 1973, 1982, 1982, 2021, 2021, 2030, 2030, 2055, 2055, 2071, 2071, 2092, 2092, 2095, 2095], "q = (1/2, 0, 0)": [32, 32, 36, 36, 51, 51, 59, 59, 61, 61, 91, 91, 93, 93, 96, 96, 103, 103, 108, 108, 110, 110, 120, 120, 129, 129, 135, 135, 137, 137, 142, 142, 161, 161, 170, 170, 260, 260, 261, 261, 303, 303, 308, 308, 350, 350, 352, 352, 376, 376, 382, 382, 504, 504, 510, 510, 767, 767, 770, 770, 780, 780, 789, 789, 808, 808, 811, 811, 831, 831, 834, 834, 849, 849, 850, 850, 882, 882, 883, 883, 959, 959, 961, 961, 974, 974, 975, 975, 1026, 1026, 1030, 1030, 1034, 1034, 1036, 1036, 1051, 1051, 1052, 1052, 1059, 1059, 1060, 1060, 1067, 1067, 1068, 1068, 1879, 1879, 1889, 1889, 1904, 1904, 1914, 1914, 1925, 1925, 1943, 1943, 1950, 1950, 1957, 1957, 1961, 1961, 1963, 1963, 1973, 1973, 1982, 1982, 2022, 2022, 2026, 2026, 2063, 2063, 2065, 2065, 2093, 2093, 2094, 2094], "q = (1/2, 0, 1/2)": [41, 41, 44, 44, 48, 48, 51, 51, 73, 73, 76, 76, 98, 98, 101, 101, 105, 105, 107, 107, 110, 110, 113, 113, 131, 131, 134, 134, 136, 136, 137, 137, 165, 165, 172, 172, 260, 260, 260, 260, 303, 303, 307, 307, 350, 350, 352, 352, 380, 380, 381, 381, 505, 505, 507, 507, 768, 768, 768, 768, 782, 782, 790, 790, 807, 807, 811, 811, 832, 832, 834, 834, 849, 849, 850, 850, 883, 883, 883, 883, 960, 960, 961, 961, 974, 974, 975, 975, 1027, 1027, 1030, 1030, 1035, 1035, 1035, 1035, 1051, 1051, 1052, 1052, 1060, 1060, 1060, 1060, 1067, 1067, 1068, 1068, 1880, 1880, 1888, 1888, 1906, 1906, 1912, 1912, 1930, 1930, 1940, 1940, 1949, 1949, 1959, 1959, 1961, 1961, 1961, 1961, 1974, 1974, 1982, 1982, 2023, 2023, 2025, 2025, 2064, 2064, 2064, 2064, 2094, 2094, 2094, 2094], "q = (0, 1/2, 1/2)": [51, 51, 56, 56, 67, 67, 75, 75, 77, 77, 88, 88, 96, 96, 96, 96, 99, 99, 101, 101, 111, 111, 117, 117, 129, 129, 131, 131, 140, 140, 144, 144, 159, 159, 167, 167, 249, 249, 260, 260, 309, 309, 313, 313, 357, 357, 358, 358, 371, 371, 374, 374, 498, 498, 506, 506, 776, 776, 778, 778, 782, 782, 790, 790, 796, 796, 803, 803, 832, 832, 833, 833, 853, 853, 854, 854, 886, 886, 886, 886, 961, 961, 962, 962, 973, 973, 976, 976, 1027, 1027, 1028, 1028, 1033, 1033, 1035, 1035, 1050, 1050, 1051, 1051, 1060, 1060, 1060, 1060, 1067, 1067, 1069, 1069, 1890, 1890, 1896, 1896, 1900, 1900, 1905, 1905, 1913, 1913, 1929, 1929, 1962, 1962, 1963, 1963, 1966, 1966, 1968, 1968, 1977, 1977, 1980, 1980, 2020, 2020, 2029, 2029, 2055, 2055, 2070, 2070, 2091, 2091, 2095, 2095], "q = (1/2, 1/2, 0)": [56, 56, 56, 56, 68, 68, 68, 68, 80, 80, 80, 80, 97, 97, 97, 97, 102, 102, 102, 102, 111, 111, 111, 111, 128, 128, 128, 128, 142, 142, 142, 142, 166, 166, 166, 166, 254, 254, 254, 254, 311, 311, 311, 311, 358, 358, 358, 358, 372, 372, 372, 372, 502, 502, 502, 502, 777, 777, 777, 777, 788, 788, 788, 788, 798, 798, 798, 798, 833, 833, 833, 833, 853, 853, 853, 853, 886, 886, 886, 886, 961, 961, 961, 961, 974, 974, 974, 974, 1027, 1027, 1027, 1027, 1034, 1034, 1034, 1034, 1050, 1050, 1050, 1050, 1060, 1060, 1060, 1060, 1068, 1068, 1068, 1068, 1891, 1891, 1891, 1891, 1907, 1907, 1907, 1907, 1919, 1919, 1919, 1919, 1963, 1963, 1963, 1963, 1967, 1967, 1967, 1967, 1979, 1979, 1979, 1979, 2023, 2023, 2023, 2023, 2063, 2063, 2063, 2063, 2094, 2094, 2094, 2094], "q = (0, 1/2, 0)": [58, 58, 61, 61, 64, 64, 72, 72, 77, 77, 81, 81, 95, 95, 96, 96, 103, 103, 105, 105, 107, 107, 113, 113, 128, 128, 130, 130, 142, 142, 146, 146, 163, 163, 165, 165, 249, 249, 260, 260, 309, 309, 313, 313, 357, 357, 358, 358, 371, 371, 374, 374, 498, 498, 506, 506, 779, 779, 781, 781, 784, 784, 786, 786, 795, 795, 801, 801, 832, 832, 833, 833, 853, 853, 854, 854, 886, 886, 886, 886, 961, 961, 962, 962, 973, 973, 976, 976, 1027, 1027, 1028, 1028, 1033, 1033, 1035, 1035, 1050, 1050, 1051, 1051, 1060, 1060, 1060, 1060, 1067, 1067, 1069, 1069, 1892, 1892, 1895, 1895, 1900, 1900, 1909, 1909, 1919, 1919, 1919, 1919, 1962, 1962, 1963, 1963, 1967, 1967, 1967, 1967, 1978, 1978, 1979, 1979, 2020, 2020, 2029, 2029, 2055, 2055, 2070, 2070, 2091, 2091, 2095, 2095], "q = (1/2, 1/2, 1/2)": [58, 58, 58, 58, 63, 63, 63, 63, 85, 85, 85, 85, 97, 97, 97, 97, 102, 102, 102, 102, 113, 113, 113, 113, 129, 129, 129, 129, 141, 141, 141, 141, 164, 164, 164, 164, 254, 254, 254, 254, 311, 311, 311, 311, 358, 358, 358, 358, 373, 373, 373, 373, 502, 502, 502, 502, 777, 777, 777, 777, 784, 784, 784, 784, 800, 800, 800, 800, 833, 833, 833, 833, 853, 853, 853, 853, 886, 886, 886, 886, 961, 961, 961, 961, 974, 974, 974, 974, 1027, 1027, 1027, 1027, 1034, 1034, 1034, 1034, 1050, 1050, 1050, 1050, 1060, 1060, 1060, 1060, 1068, 1068, 1068, 1068, 1891, 1891, 1891, 1891, 1903, 1903, 1903, 1903, 1922, 1922, 1922, 1922, 1963, 1963, 1963, 1963, 1966, 1966, 1966, 1966, 1979, 1979, 1979, 1979, 2023, 2023, 2023, 2023, 2063, 2063, 2063, 2063, 2094, 2094, 2094, 2094]}, "dispersion_cm-1": {"(ζ, 0, 0)": {"ζ = 0": [0, 0, 0, 48, 57, 57, 58, 62, 63, 77, 81, 86, 93, 99, 100, 103, 104, "…", 2071, 2091, 2092, 2095, 2095], "ζ = 1/4*": [17, 19, 31, 44, 50, 56, 58, 58, 59, 80, 86, 87, 89, 97, 99, "…", 2069, 2092, 2093, 2095, 2095], "ζ = 1/2": [32, 32, 36, 36, 51, 51, 59, 59, 61, 61, 91, 91, 93, 93, 96, 96, 103, 103, 108, 108, 110, 110, 120, 120, 129, 129, 135, 135, 137, 137, "…", 2026, 2026, 2063, 2063, 2065, 2065, 2093, 2093, 2094, 2094]}, "(0, ζ, 0)": {"ζ = 0": [0, 0, 0, 48, 57, 57, 58, 62, 63, 77, 81, 86, 93, 99, 100, 103, 104, "…", 2071, 2091, 2092, 2095, 2095], "ζ = 1/4*": [32, 34, 49, 56, 64, 65, 66, 68, 68, 79, 80, 87, 93, 97, 98, "…", 2070, 2091, 2092, 2095, 2095], "ζ = 1/2": [58, 58, 61, 61, 64, 64, 72, 72, 77, 77, 81, 81, 95, 95, 96, 96, 103, 103, 105, 105, 107, 107, 113, 113, 128, 128, 130, 130, 142, 142, "…", 2029, 2029, 2055, 2055, 2070, 2070, 2091, 2091, 2095, 2095]}, "(0, 0, ζ)": {"ζ = 0": [0, 0, 0, 48, 57, 57, 58, 63, 63, 77, 81, 86, 93, 99, 100, 104, 105, 105, 105, "…", 2071, 2071, 2092, 2092, 2095, 2095], "ζ = 1/4*": [16, 18, 27, 48, 48, 55, 58, 61, 70, 76, 77, 88, 93, 99, 101, "…", 2071, 2071, 2092, 2092, 2095, 2095], "ζ = 1/2": [32, 32, 34, 34, 52, 52, 61, 61, 67, 67, 85, 85, 98, 98, 101, 101, 102, 102, 106, 106, 109, 109, 124, 124, 128, 128, 129, 129, 135, 135, "…", 2030, 2030, 2055, 2055, 2071, 2071, 2092, 2092, 2095, 2095]}}, "density_of_states": {"bin_width_cm-1": 200, "percent_of_modes": [25, 11, 3, 6, 16, 14, 0, 0, 0, 17, 8]}, "mean_frequency_cm-1": 907, "mean_frequency_by_element_cm-1": {"K": 108, "Na": 141, "Re": 124, "H": 1168}, "debye_temperature_of_the_mean_frequency_K": 1740, "widest_gap_cm-1": 807, "branch_groups": [{"branches": 36, "range_cm-1": [0, 187], "kinetic_energy_percent": {"K": 33, "Na": 33, "Re": 32}}, {"branches": 4, "range_cm-1": [249, 266], "kinetic_energy_percent": {"H": 97}}, {"branches": 4, "range_cm-1": [302, 313], "kinetic_energy_percent": {"H": 98}}, {"branches": 4, "range_cm-1": [349, 358], "kinetic_energy_percent": {"H": 99}}, {"branches": 4, "range_cm-1": [371, 387], "kinetic_energy_percent": {"H": 98}}, {"branches": 4, "range_cm-1": [498, 513], "kinetic_energy_percent": {"H": 99}}, {"branches": 12, "range_cm-1": [765, 814], "kinetic_energy_percent": {"H": 98}}, {"branches": 4, "range_cm-1": [829, 835], "kinetic_energy_percent": {"H": 100}}, {"branches": 4, "range_cm-1": [849, 854], "kinetic_energy_percent": {"H": 100}}, {"branches": 4, "range_cm-1": [882, 886], "kinetic_energy_percent": {"H": 100}}, {"branches": 4, "range_cm-1": [959, 962], "kinetic_energy_percent": {"H": 100}}, {"branches": 4, "range_cm-1": [971, 977], "kinetic_energy_percent": {"H": 100}}, {"branches": 8, "range_cm-1": [1026, 1036], "kinetic_energy_percent": {"H": 100}}, {"branches": 4, "range_cm-1": [1050, 1052], "kinetic_energy_percent": {"H": 100}}, {"branches": 8, "range_cm-1": [1059, 1070], "kinetic_energy_percent": {"H": 100}}, {"branches": 24, "range_cm-1": [1877, 1984], "kinetic_energy_percent": {"H": 99}}, {"branches": 4, "range_cm-1": [2019, 2031], "kinetic_energy_percent": {"H": 100}}, {"branches": 4, "range_cm-1": [2055, 2071], "kinetic_energy_percent": {"H": 99}}, {"branches": 4, "range_cm-1": [2091, 2095], "kinetic_energy_percent": {"H": 100}}], "zero_point_energy_meV_per_atom": 168.7, "vibrational_free_energy_meV_per_atom": {"50 K": 168, "100 K": 167, "200 K": 159, "298 K": 147, "600 K": 88, "1000 K": -30}, "vibrational_entropy_J_per_K_mol_atoms": {"50 K": 1.8, "100 K": 5.0, "200 K": 9.9, "298 K": 13.8, "600 K": 23.4, "1000 K": 33.0}, "isochoric_heat_capacity_J_per_K_mol_atoms": {"50 K": 3.2, "100 K": 5.8, "200 K": 8.5, "298 K": 11.0, "600 K": 16.7, "1000 K": 20.7}, "isochoric_specific_heat_at_298_K_J_per_g_K": 0.512, "mean_on_site_force_constant_N_per_m": {"K": 31, "Na": 31, "Re": 1046, "H": 104}, "rms_displacement_along_one_axis_at_298_K_Å": {"K": 0.149, "Na": 0.154, "Re": 0.11, "H": 0.197}, "rms_displacement_along_one_axis_at_0_K_Å": {"K": 0.066, "Na": 0.076, "Re": 0.038, "H": 0.149}, "rms_displacement_by_axis_at_298_K_Å": {"K": {"a": 0.151, "b": 0.144, "c": 0.152}, "Na": {"a": 0.157, "b": 0.154, "c": 0.151}, "Re": {"a": 0.109, "b": 0.108, "c": 0.111}, "H": {"a": 0.198, "b": 0.189, "c": 0.203}}}, "ground_state": {"method": "r²SCAN", "program": "dft", "energy_above_hull_meV_per_atom": 0, "magnetic_order": "none"}, "notes_on_the_results": {"notes": ["The optical frequencies at Γ are without the shift of the longitudinal modes, which takes none above the highest.", "The zone's boundary is listed only where a wave doubles the cell. The softest mode there has 72% of its kinetic energy on Re and 16% on K, and moves the atoms mostly along a."]}, "run_times": {"this_property": ["r²SCAN single point (48 atoms, 32 k-points): 23 s on 4 vCPUs (AMD EPYC).", "r²SCAN single point, 179 runs: from 8 s (48 atoms, 32 k-points) to 26 s (96 atoms, 16 k-points) on 16 vCPUs (AMD EPYC), summing to 53 min.", "r²SCAN DFPT permittivity and Born charges with their ground state (48 atoms, 24 k-points, further k-points of its own for the field's response): 16 s on 16 vCPUs (AMD EPYC).", "phonopy, phonon spectrum and thermal properties from given force constants (48 atoms): 13 s on 4 vCPUs (AMD EPYC).", "phonopy, phonon density of states from given force constants (48 atoms): 4 s on 4 vCPUs (AMD EPYC).", "phonopy, phonon dispersion from given force constants (48 atoms): 3 s on 4 vCPUs (AMD EPYC).", "Together these used 14 vCPU-hours."]}}